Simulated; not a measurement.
{"formula": "SrCa2Ga3", "space_group": "Cmmm", "property": "electric field gradients and quadrupole couplings", "method": {"name": "r²SCAN", "program": "dft", "known_error": "In our tests on 74 crystals, 83 quadrupole couplings of various elements lay typically 10% from the measured ones, and within 25% four times in five, though small ones can be far off."}, "notes": ["The gradients are for atoms at rest. Vzz is the tensor's principal value of largest size. A coupling is the size of eQVzz/h, for the isotope's tabulated quadrupole moment Q (Stone, IAEA, INDC(NDS)-0833, 2021). A site's number counts its element's sites in the structure's order."], "caution": "Some of these results are doubtful; see the notes after them.", "values": {"sites": {"Sr": {"Vzz_1e21_V_per_m2": -1.1, "asymmetry": 0.27, "isotope": "87Sr", "quadrupole_coupling_size_MHz": 8.13, "highest_NQR_line_MHz": 1.35}, "Ca": {"Vzz_1e21_V_per_m2": 0.33, "asymmetry": 0.16, "isotope": "43Ca", "quadrupole_coupling_size_MHz": 0.325, "highest_NQR_line_MHz": 0.07}, "Ga1": {"Vzz_1e21_V_per_m2": -0.53, "asymmetry": 0.5, "Vzz_axis": "along b", "isotope": "69Ga", "quadrupole_coupling_size_MHz": 2.21, "highest_NQR_line_MHz": 1.15}, "Ga2": {"Vzz_1e21_V_per_m2": 0.1, "asymmetry": 0.21, "Vzz_axis": "along a", "isotope": "69Ga", "quadrupole_coupling_size_MHz": 0.415, "highest_NQR_line_MHz": 0.209}}}, "structure": {"cell": {"a": 5.259, "b": 15.811, "c": 3.741}, "sites": [["Sr", "2a", 0, 0, 0], ["Ca", "4i", 0, 0.3344, 0], ["Ga", "2c", 0.5, 0, 0.5], ["Ga", "4j", 0, 0.1746, 0.5]], "relaxed_in": "r²SCAN", "starting_structure": "a calculated one from the Alexandria database"}, "ground_state": {"method": "r²SCAN", "program": "dft", "energy_above_hull_meV_per_atom": 91, "magnetic_order": "none"}, "notes_on_the_results": {"notes": ["At Ga1, a coarser mesh of k-points changes the gradient by 19%.", "At Ga2, a coarser mesh of k-points changes the gradient by 18%.", "By Löwdin's projections, Ga1's p orbital along the axis of Vzz holds 0.75 electrons, and the two across it 0.72 each on average; Ga2's p orbital along the axis of Vzz holds 0.74 electrons, and the two across it 0.74 each on average. These counts move charge from anions to cations, so they compare only between sites with like neighbours, and to about 0.03 electron. In our tests an imbalance of under 0.2 electron followed the gradient poorly.", "At Sr and Ca, a coarser mesh of k-points may change the gradient by up to a quarter, or by 0.04 × 10²¹ V/m² where it is small."]}, "run_times": {"this_property": ["r²SCAN single point with electric field gradients (6 atoms, 2,688 k-points): 17 s on 16 vCPUs (AMD EPYC).", "r²SCAN single point with electric field gradients (6 atoms, 1,188 k-points): 24 s on 4 vCPUs (AMD EPYC).", "r²SCAN single point (6 atoms, 560 k-points): 18 s on 4 vCPUs (AMD EPYC).", "Together these used 7.3 vCPU-minutes."]}}